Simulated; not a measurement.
{"formula": "MgZr4Ru5", "space_group": "P4/mmm", "property": "relaxed structure and formation energy", "method": {"name": "r²SCAN", "program": "dft", "known_error": "On alloys and other crystals with few anions or none in our tests, it missed measured formation enthalpies by 0.05 eV per atom and volumes by 1.5% on average. Its competing phases and elements may have used any of our builds. Put on one zero, their energies agreed within 0.13 meV per atom in nine of ten, but about one magnetic run in fifty ended in another state."}, "notes": ["A learned potential took the relaxation's first steps, and DFT finished it. No distortion of lower symmetry was looked for, except any that an order of spins or orbitals brings, so the crystal may be unstable against one.", "The hull is built from a list of measured and predicted phases of these elements, in the same method. Most of those were relaxed by a learned potential and then loosely by DFT, which in a few left the potential's cell as it was.", "In our tests the cohesive energies of 22 transition metals missed by 0.4 eV per atom on average, and a compound carries its elements' errors in proportion.", "The states at the Fermi level are averaged over about 0.1 eV.", "A label such as Zr1 counts that element's sites, in the structure's order.", "The formation energy is relative to hcp Mg, ω-Zr (lower in r²SCAN than its usual form) and hcp Ru.", "Our list of phases has no other structure of this formula, so none was compared."], "values": {"formation_energy_eV_per_atom": -0.59, "energy_above_hull_meV_per_atom": 32, "cohesive_energy_eV_per_atom": 6.19, "band_gap_eV": 0.0, "states_at_fermi_level_per_eV_per_atom": 0.37, "unenhanced_sommerfeld_coefficient_mJ_per_K2_per_mol_of_atoms": 0.87, "density_g_per_cm3": 8.79, "volume_Å3_per_atom": 16.9, "magnetic_order": "none", "dimensions_of_bonding": 3, "is_polar": false, "nearest_neighbours_Å": {"Zr–Ru": 2.72, "Mg–Ru": 2.8}, "neighbours": {"Mg": "8 Ru at 2.80 Å, 2 Zr at 3.05 Å and 4 Mg at 3.25 Å", "Zr1": "8 Ru (4 at 2.72 and 4 at 2.88 Å), 1 Mg at 3.05 Å and 5 Zr (4 at 3.25 and 1 at 3.31 Å)", "Zr2": "8 Ru (4 at 2.78 and 4 at 2.83 Å) and 6 Zr (4 at 3.25, 1 at 3.30 and 1 at 3.31 Å)", "Ru1": "8 Zr at 2.83 Å and 6 Ru (2 at 3.22 and 4 at 3.25 Å)", "Ru2": "4 Zr at 2.72 Å, 4 Mg at 2.80 Å and 6 Ru (2 at 3.19 and 4 at 3.25 Å)", "Ru3": "8 Zr (4 at 2.78 and 4 at 2.88 Å) and 6 Ru (1 at 3.19, 1 at 3.22 and 4 at 3.25 Å)"}, "lowest_mixture_of_other_formulas": [{"formula": "MgZr5Ru6", "space_group": "Immm", "share_of_atoms": 0.96, "formation_energy_eV_per_atom": -0.643, "structure_is_from": "Alexandria"}, {"formula": "Mg3Ru2", "space_group": "P4_132", "share_of_atoms": 0.033, "formation_energy_eV_per_atom": -0.138, "structure_is_from": "the Materials Project"}, {"formula": "Ru", "share_of_atoms": 0.007}], "energy_above_that_mixture_meV_per_atom": 32}, "structure": {"cell": {"a": 3.248, "c": 16.02}, "sites": [["Mg", "1a", 0, 0, 0], ["Zr", "2g", 0, 0, 0.1905], ["Zr", "2g", 0, 0, 0.3969], ["Ru", "1d", 0.5, 0.5, 0.5], ["Ru", "2h", 0.5, 0.5, 0.0997], ["Ru", "2h", 0.5, 0.5, 0.2989]], "relaxed_in": "r²SCAN", "before_relaxation": {"source": "a calculated one from the Alexandria database", "space_group": "P4/mmm", "cell": {"a": 3.268, "c": 16.106}, "sites": [["Mg", "1a", 0, 0, 0], ["Zr", "2g", 0, 0, 0.1904], ["Zr", "2g", 0, 0, 0.3969], ["Ru", "1d", 0.5, 0.5, 0.5], ["Ru", "2h", 0.5, 0.5, 0.0992], ["Ru", "2h", 0.5, 0.5, 0.2984]]}}, "notes_on_the_results": {"notes": ["No lower state came from starting with parallel or opposed spins."]}, "run_times": {"relaxation_and_ground_state": ["The learned potential PET-MAD, first guess at the structure, which DFT may not use (10 atoms): 11 s on 4 vCPUs (AMD EPYC).", "r²SCAN single point, 7 runs (10 atoms): from 11 s (256 k-points, light settings) to 26 s (256 k-points, spin-polarised, light settings) on 4 vCPUs (Intel Xeon), summing to 2.2 min.", "r²SCAN single point, 4 runs (20 atoms, 128 k-points, spin-polarised, light settings): 12 to 14 s each on 16 vCPUs (AMD EPYC), summing to 52 s.", "r²SCAN relaxation, 2 runs (10 atoms, 6 steps): 10 s (256 k-points) and 23 s (512 k-points) on 16 vCPUs.", "r²SCAN single point with band energies (10 atoms, 288 k-points, bands at 141 k-points): 10 s on 16 vCPUs (AMD EPYC).", "Together these used 35 vCPU-minutes."]}}